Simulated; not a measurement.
{"fragment": "CO", "formula": "CO", "face": "Ir(111)", "about": "Part of a network of reactions for the thermal atomic layer deposition of Ir on itself. The slab was cut from the crystal at rev-vdW-DF2's lattice (a = 3.859 Å), and is 11.1 Å thick, with its lowest 67% of atoms held. In rev-vdW-DF2's tests of this slab with Cl, CO and an adatom, a finer k-mesh than the energies' moved an energy of adsorption by up to 0.02 eV (1.0%), a wider cell (where the site was the same) by 0.05 eV (2.3%), and more held layers by 0.06 eV (2.9%), where the percentages are of those energies' mean size.", "method": "Plane-wave PAW DFT. rev-vdW-DF2 made the structures and vibrations, from starts that learned potentials proposed, and r²SCAN+rVV10, optB88-vdW and RPBE are single points on those structures. optB88-vdW is close kin to rev-vdW-DF2, so their agreement shows little, and RPBE has no dispersion, so it binds large fragments too weakly. A star marks what is adsorbed. Each fragment is alone in its cell on a clean face, where a film that grows is crowded and rough. Energies are electronic, with no zero-point energy unless they say so. The slab is Ir96, with its lowest 64 atoms held, in a cell of 1.03 nm² by 27.5 Å, with a dipole correction. Its k-mesh is 2×2 shifted for structures and 3×3 shifted for energies, which are extrapolated from a Gaussian smearing of 0.2 eV. Each energy had a search for lower electronic states. rev-vdW-DF2's also tested for a magnet, and the other methods have spin only where it found one. Free molecules and solids were relaxed in rev-vdW-DF2 too, in cells and meshes of their own, and each method has one cutoff for them and the slab. Atoms count as bonded within 1.22 times the sum of their covalent radii plus 0.1 Å, and hollows of different stacking aren't told apart. Wavenumbers are with the slab held still, so by the reduced mass the stretch of a bond to one of its atoms is too low, by up to about half where that atom is much the lighter.", "search": "The learned potential PET-MAD relaxed 40 starts, which were made by docking it at random sites. It then tried 16 changes to the lowest. Another learned potential relaxed 48 more starts. DFT relaxed 4 of the proposed structures.", "known_errors": ["Against 9 binding energies of H, O and small molecules on Ru, Rh and Ir, derived from measurements, the mean absolute error was 0.33 eV (29% of the mean size) in rev-vdW-DF2, 0.49 (43%) in r²SCAN+rVV10, 0.33 (29%) in optB88-vdW and 0.29 (25%) in RPBE. In rev-vdW-DF2, all of them were too strong. RPBE's error is mostly that of NH₃ and two alkanes, which it binds too weakly or not at all. In rev-vdW-DF2, 7 differences between them of over 0.2 eV (0.61 on average) were 25% off, and 100% had the right sign. So rev-vdW-DF2 missed our pass mark (0.2 eV and 25%, with differences under 50% off and 85% right in sign). Trends between faces are barely tested. No measured case had a halogen, a precursor or a large ligand, or was on Mo or a compound.", "A random 75 early fragments were searched again, about three times as hard and from another seed. In rev-vdW-DF2 that found a state over 0.1 eV lower (3% of a mean formation energy) in 6 of them, by at most 0.8 eV. The larger ones among them had had about 50 to 65 starts on PET-MAD, where later ones have 112."], "adsorption_energy_eV": {"reaction": "CO(g) → CO*", "rev-vdW-DF2": -2.18, "r²SCAN+rVV10": -2.43, "optB88-vdW": -2.13, "RPBE": -1.8, "range": "0.63 eV, 30% of their mean size (0.30 eV without RPBE)", "signs": "agree"}, "formation_energy_eV": {"reaction": "CH4(g) + H2O(g) → CO* + 3 H2(g)", "rev-vdW-DF2": 0.57, "r²SCAN+rVV10": 0.64, "optB88-vdW": 0.5, "RPBE": 0.92, "range": "0.42 eV, 64% of their mean size (0.14 eV without RPBE)", "signs": "agree"}, "desorption": {"about": "Whole, by detailed balance with an ideal gas, assuming that every collision sticks with no barrier, on 15 sites a nm². It may react sooner. The adsorbate's atoms vibrate harmonically on a rigid slab, with imaginary modes and those under 50 cm⁻¹ raised to that, which understates the entropy of what is loosely bound.", "°C": [200, 300, 400], "rev-vdW-DF2_zero_point_change_on_adsorbing_eV": 0.09, "free_energy_of_adsorption_at_10_Pa_eV": {"rev-vdW-DF2": [-1.01, -0.77, -0.54], "r²SCAN+rVV10": [-1.25, -1.02, -0.79], "optB88-vdW": [-0.96, -0.73, -0.5], "RPBE": [-0.63, -0.39, -0.16]}, "log10_rate_constant_per_s": {"rev-vdW-DF2": [-6.5, -2.7, 0.0], "r²SCAN+rVV10": [-9.2, -4.8, -1.8], "optB88-vdW": [-6.0, -2.3, 0.4], "RPBE": [-2.5, 0.7, 2.9], "range": [6.7, 5.5, 4.7], "range_without_RPBE": [3.2, 2.5, 2.2]}}, "in_rev-vdW-DF2": {"bonded": "C to 1 Ir", "bonds_to_the_slab_Å": {"C1–Ir(s)": [1.84]}, "own_bonds_Å": {"C1–O2": 1.16}, "bader_charge_e": -0.11, "bader_charges_e": {"C1": 0.97, "O2": -1.08}, "work_function_eV": {"clean": 5.75, "with_it": 5.81}, "d_band_centre_of_the_bonded_atoms_when_clean_eV": -2.13, "largest_move_of_a_slab_atom_Å": 0.22, "wavenumbers_cm-1": "60 60 446 447 495 2010", "poses_and_their_eV_above_it_on_the_structures_mesh": [["C to 1 Ir", 0.0], ["C to 3 Ir", 0.26], ["C to 2 Ir", 0.3]], "structure_Å": "C1 0.00 0.00 2.07; O2 0.00 -0.01 3.22; Ir(s) 0.00 0.01 0.22"}, "run_times": ["a search for a fragment's poses with the learned potential PET-MAD (98 atoms): 158 s on 16 vCPUs (AMD EPYC).", "relaxations with a learned potential, and not DFT (98 atoms): 6 s on one shared H100.", "rev-vdW-DF2 relaxation of a slab, 5 runs (96 to 98 atoms): 58 to 150 s each on 16 vCPUs (AMD EPYC).", "rev-vdW-DF2 single point on a slab, with a search for lower electronic states, 3 runs (96 to 98 atoms): 30 to 502 s each on 16 vCPUs (AMD EPYC).", "r²SCAN+rVV10 single point on a slab, with a search for lower electronic states, 2 runs (96 to 98 atoms): 202 to 206 s each on 16 vCPUs (AMD EPYC).", "optB88-vdW single point on a slab, with a search for lower electronic states, 2 runs (96 to 98 atoms): 52 to 70 s each on 16 vCPUs (AMD EPYC).", "RPBE single point on a slab, with a search for lower electronic states, 2 runs (96 to 98 atoms): 39 to 51 s each on 16 vCPUs (AMD EPYC).", "rev-vdW-DF2 force constants of an adsorbate by finite differences in the DFT code (98 atoms): 262 s on 16 vCPUs (AMD EPYC)."]}